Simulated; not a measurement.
{"formula": "MgWO4", "space_group": "P2/c", "property": "spin–orbit splittings at the band edges", "method": {"name": "r²SCAN with spin–orbit coupling", "program": "dft", "known_error": "In our tests on 11 semiconductors with no atom heavier than tellurium, r²SCAN's split-off energies were typically 5% under the measured ones (in Carrier and Wei, arXiv:cond-mat/0403409), while its gaps are usually too narrow, and its spin splittings have had only one test against measurement (Sakano et al., arXiv:1205.3005)."}, "notes": ["The bands, and so the gap, were made self-consistent with spin–orbit coupling, with no atom moved.", "The crystal has an inversion, which with time reversal keeps every level twofold, so no band's spins are split.", "Coordinates of k are in the reciprocal axes of the conventional cell.", "The remaining notes are on the crystal's structure and ground state.", "In a wide-gap oxide of Ti, V, Nb, Ta, Mo or W, the gap in r²SCAN is typically 0 to 15% below the measured edge of absorption, by our tests."], "caution": "The crystal's structure or ground state is in some doubt; see the notes after the results.", "structure": {"cell": {"a": 4.685, "b": 5.687, "c": 4.923, "beta": 90.5}, "sites": [["Mg", "2e", 0, 0.1712, 0.25], ["W", "2f", 0.5, 0.6827, 0.25], ["O", "4g", 0.243, 0.1229, 0.5995], ["O", "4g", 0.284, 0.3925, 0.0634]], "relaxed_in": "r²SCAN", "starting_structure": "a measured one from the Crystallography Open Database"}, "values": {"r²SCAN_gap_without_the_coupling_eV": 3.8, "r²SCAN_gap_with_the_coupling_eV": 3.78, "valence_top_at": "zone-boundary point k = (0.5, 0, 0)", "conduction_bottom_at": "zone-boundary point k = (0, 0.5, 0)", "valence_spin_splitting_meV": 0, "valence_spin_splitting_coefficient_α_eV_Å": 0, "conduction_spin_splitting_meV": 0, "conduction_spin_splitting_coefficient_α_eV_Å": 0}, "measured": ["Measured: band gap 4.95 eV (77 K, excitation threshold of thermally stimulated luminescence).", "Measured: band gap 4.06 eV (wolframite, direct, optical absorption).", "Measured: optical gap 4.17 eV (at an unstated temperature, by ultraviolet–visible spectroscopy, on a sample made by solid-state reaction)."], "ground_state": {"method": "r²SCAN", "program": "dft", "energy_above_hull_meV_per_atom": 0, "magnetic_order": "none"}, "notes_on_the_results": {"notes": ["Without the coupling, neither edge is a threefold level that lies clear of the other bands, so no split-off energy is given.", "The remaining notes are on the crystal's structure and ground state.", "Only estimates put some other structures of this formula higher, so one may still be lower. They rest partly on a stored DFT result in the DFT code's r²SCAN, and partly on a structure that a learned potential relaxed, and DFT didn't."]}, "run_times": {"this_property": ["r²SCAN+SOC single point with band energies (12 atoms, 72 k-points, with a search for the band edges): 91 s on 16 vCPUs (Intel Xeon)."]}}